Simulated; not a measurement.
{"formula": "BaRh2Sn", "space_group": "Pmmn", "property": "electric field gradients and quadrupole couplings", "method": {"name": "r²SCAN", "program": "dft", "known_error": "In our tests on 74 crystals, 83 quadrupole couplings of various elements lay typically 10% from the measured ones, and within 25% four times in five, though small ones can be far off."}, "notes": ["The gradients are for atoms at rest. Vzz is the tensor's principal value of largest size. A coupling is the size of eQVzz/h, for the isotope's tabulated quadrupole moment Q (Stone, IAEA, INDC(NDS)-0833, 2021).", "Spin–orbit coupling is left out, which can move the gradients at and beside Sn. In our tests it moved some heavy elements' by next to nothing, and Bi's in Bi₂Se₃ by over half."], "caution": "Some of these results are doubtful; see the notes after them.", "structure": {"origin_choice": 2, "cell": {"a": 4.491, "b": 7.055, "c": 6.232}, "sites": [["Ba", "2a", 0.25, 0.25, 0.1391], ["Rh", "4e", 0.25, 0.0522, 0.6214], ["Sn", "2b", 0.25, 0.75, 0.3621]], "relaxed_in": "r²SCAN", "starting_structure": "a calculated one from the Alexandria database"}, "values": {"sites": {"Ba": {"Vzz_1e21_V_per_m2": -11.8, "asymmetry": 0.44, "Vzz_axis": "along c", "isotope": "137Ba", "quadrupole_coupling_size_MHz": 67.3, "highest_NQR_line_MHz": 34.7}, "Rh": {"Vzz_1e21_V_per_m2": 3.83, "asymmetry": 0.53}, "Sn": {"Vzz_1e21_V_per_m2": 9.79, "asymmetry": 0.54}}}, "ground_state": {"method": "r²SCAN", "program": "dft", "energy_above_hull_meV_per_atom": 41, "magnetic_order": "none"}, "notes_on_the_results": {"notes": ["At Rh and Sn, a coarser mesh of k-points may change the gradient by up to a quarter, or by 0.04 × 10²¹ V/m² where it is small.", "The remaining notes are on the crystal's structure and ground state.", "Another structure of this formula, one from Alexandria in space group R-3m, lies 21 meV per atom below the crystal."]}, "run_times": {"this_property": ["r²SCAN single point with electric field gradients, 2 runs (8 atoms): 22 s (980 k-points) and 38 s (2,016 k-points) on 16 vCPUs (Intel Xeon)."]}}